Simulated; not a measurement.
{"material": "amorphous W₆₈Co₁₂Si₁₂Zr₈", "nominal_atomic_percent": {"Co": 12.0, "Si": 12.0, "W": 68.0, "Zr": 8.0}, "how_its_cells_were_made": "The learned potential PET-OMat-S 1.0 cooled 6 melts of about 100 atoms (starting temperature 3100 to 3600 K) at 34 to 40 K/ps, with its pressure corrected to DFT's, to 45% of their starting temperature, and then to 300 K in a few ps. VASP, in r²SCAN at one k-point, with collinear spin from a ferromagnetic start, then relaxed each glass's atoms and volume at 0 K. So fast a quench leaves more disorder than a real glass has, and the composition may really crystallise or unmix.", "cell": "Number 1 of 6. One cell's values scatter about the glass's.", "atoms_in_the_cell": {"Co": 12, "Si": 12, "W": 68, "Zr": 8}, "structure": {"method": "A learned potential's quench, relaxed in r²SCAN by VASP.", "cubic_cell_side_angstrom": 11.629, "positions_angstrom": {"Co": [[9.65, 1.1, 10.95], [6.72, 9.87, 4.23], [3.46, 5.57, 5.05], [7.56, 2.84, 10.71], [1.62, 5.79, 3.78], [2.04, 9.59, 2.61], [1.08, 10.38, 4.77], [9.22, 6.46, 3.73], [10.13, 7.07, 5.99], [6.99, 5.38, 3.33], [3.56, 1.27, 10.37], [5.66, 2.17, 9.38]], "Si": [[2.84, 10.74, 10.5], [3.12, 10.56, 6.44], [1.38, 0.46, 3.12], [8.43, 5.97, 7.27], [8.13, 11.07, 11.09], [1.17, 10.51, 0.76], [11.07, 0.08, 5.96], [5.34, 4.46, 8.67], [5.48, 8.2, 10.62], [8.2, 7.52, 9.56], [4.66, 7.17, 6.28], [0.39, 3.21, 0.74]], "W": [[0.96, 6.56, 6.48], [1.57, 3.99, 5.97], [5.64, 9.41, 6.4], [5.93, 4.89, 6.07], [6.86, 4.05, 1.21], [6.13, 6.95, 8.2], [2.32, 5.39, 0.63], [0.7, 7.99, 0.98], [11.15, 10.38, 2.82], [9.26, 3.67, 2.94], [3.88, 10.29, 4.01], [10.97, 2.45, 4.97], [1.45, 7.06, 9.67], [7.7, 3.74, 8.26], [3.99, 6.2, 10.16], [3.45, 11.35, 1.3], [2.7, 2.34, 0.98], [2.58, 8.25, 5.25], [9.52, 9.7, 9.34], [8.36, 3.97, 5.36], [11.56, 5.3, 10.99], [1.83, 3.21, 10.32], [5.27, 9.25, 1.78], [5.32, 1.94, 0.97], [3.34, 5.64, 7.64], [10.43, 4.43, 7.09], [6.71, 5.62, 10.58], [10.64, 7.13, 8.51], [10.67, 1.2, 1.78], [3.74, 1.49, 3.29], [5.22, 0.4, 5.41], [10.4, 10.36, 0.15], [9.9, 8.16, 2.0], [5.01, 0.03, 8.13], [11.0, 5.11, 4.6], [11.29, 5.65, 1.98], [8.23, 10.48, 2.01], [2.03, 1.16, 5.54], [2.05, 0.06, 8.38], [4.54, 3.82, 11.12], [7.26, 7.15, 5.31], [7.86, 0.92, 9.05], [10.82, 0.14, 8.68], [7.95, 1.44, 1.34], [5.43, 6.57, 1.05], [9.61, 3.45, 0.41], [0.53, 2.09, 7.6], [9.21, 5.2, 9.81], [4.11, 3.15, 5.18], [5.02, 7.47, 3.86], [2.88, 7.32, 2.48], [6.46, 2.74, 3.69], [6.56, 2.1, 6.67], [7.39, 7.89, 2.72], [0.72, 0.87, 10.84], [7.72, 11.16, 6.79], [0.17, 7.82, 4.0], [5.98, 0.08, 2.71], [0.66, 9.51, 10.0], [7.68, 8.64, 0.13], [0.95, 4.7, 8.51], [9.39, 1.85, 6.99], [10.25, 7.62, 11.09], [8.6, 5.95, 1.11], [8.39, 8.56, 7.26], [10.35, 2.87, 9.48], [3.17, 8.49, 0.03], [6.78, 9.72, 9.02]], "Zr": [[1.33, 3.28, 3.24], [9.34, 9.37, 4.73], [0.33, 9.31, 7.05], [3.53, 8.76, 8.51], [3.53, 2.62, 7.9], [5.52, 11.05, 11.04], [8.52, 0.84, 4.28], [4.29, 4.47, 2.69]]}}, "density": {"method": "The volume that VASP's r²SCAN gave after the learned potential's quench.", "known_error": "Against 31 measured amorphous metals it was 3% high on average, and its root-mean-square error in a change was 9%.", "g_per_cm3": 15.1}}